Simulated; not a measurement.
{"material": "amorphous Hf₈₄Al₈La₈ oxide", "family": "amorphous high-κ oxides", "design": {"base": "Hf", "second": "La", "second_percent": 8, "third": "Al", "third_percent": 8, "fourth": null, "fourth_percent": 0, "nitrogen": 0}, "nominal_atomic_percent": {"Al": 2.74, "Hf": 28.77, "La": 2.74, "O": 65.75}, "method": "One cell of this glass, which learned potentials quenched from the melt and DFT then relaxed. One cell's values scatter about the glass's. Springs kept the hot anions from pairing. So fast a quench leaves more disorder than a real glass has, and the composition may really crystallise or unmix. VASP then calculated the cells in r²SCAN+rVV10 at one k-point, without spin. A cell counts as relaxed if no force is over 0.15 eV/Å. A learned potential proposes how the ions follow a strain or a field, and directions in which it slides are pinned. That can leave one cell's modulus a fifth too high. The moduli are Voigt's averages, an upper bound. Neighbours are counted within 1.32 times the cation's usual distance to its three nearest anions, and their means are over the cations. The mean bond length averages each kind of bond's median. The formation energy is from the elements' crystals and molecules, whose runs had their own cutoff and k-meshes, with no correction. The electrons' responses are plain r²SCAN's. The spectrum is of independent electrons on a finer mesh, with the empty bands raised by HSE06's shift. Tauc's line is fitted where α is 30,000 to 200,000 per cm, and no gap is given where it ends well below the cells' lowest transitions. The index is at 633 nm, from ε∞ in a finite field, with that spectrum's dispersion.", "check_against_measurements": {"summary": "Against measurements on dense films and bulk glasses of oxides and oxynitrides, this method's mean error, and its root-mean-square error in a change, were: density 1% low and 5% (45 cases); Young's modulus 18% low and 21% (29 cases); index 1% high and 3% (34 cases); dielectric constant κ 3% low and 37% (76 cases); Tauc gap 13% low and 23% (31 cases, and 1 with no value). Over amorphous materials of all sorts, they were 1% high and 2% for 50 bond lengths, and 1% high and 13% for 53 coordination numbers. No formation energy or thermal conductivity was compared.", "properties": {"density": {"bar": "met", "least_change_taken_as_resolved": "12%"}, "Young's modulus": {"bar": "missed, with an error in a change of 21% (23% among films), against a bar of 11% and 64% for predicting no change", "least_change_taken_as_resolved": "26%"}, "refractive index": {"bar": "missed, with an error in a change of 4.1% among films, against a bar of 3.5% and 19% for predicting no change", "least_change_taken_as_resolved": "7%"}, "dielectric constant κ": {"bar": "missed, with an error in a change of 37% (45% among films), against a bar of 15% and 90% for predicting no change", "least_change_taken_as_resolved": "57%"}, "Tauc gap": {"bar": "missed, with an error in a change of 23%, against a bar of 9% and 39% for predicting no change", "least_change_taken_as_resolved": "26%"}, "mean bond length": {"bar": "missed, with an error in a change of 2.7% among films, against a bar of 2% and 22% for predicting no change", "least_change_taken_as_resolved": "4%"}, "mean coordination number": {"bar": "missed, with an error in a change of 13% (15% among films), against a bar of 10% and 69% for predicting no change", "least_change_taken_as_resolved": "17%"}}}, "atoms_in_the_cell": {"Al": 3, "Hf": 29, "La": 3, "O": 67}, "density_g_per_cm3": 8.83, "youngs_modulus_gpa": 152.454, "mean_coordination": 6.314, "mean_bond_length_angstrom": 2.134, "formation_energy_ev_per_atom": -3.708, "bulk_modulus_gpa": 126.992, "shear_modulus_gpa": 58.64, "failures": [], "structure_from_the_learned_potential": {"cubic_cell_side_angstrom": 10.834, "positions_angstrom": {"Al": [[3.482, 0.299, 1.722], [5.781, 2.967, 8.788], [4.836, 5.505, 9.092]], "Hf": [[0.069, 6.173, 6.899], [7.544, 6.003, 1.925], [0.895, 1.567, 10.27], [1.396, 9.26, 0.639], [10.663, 2.857, 6.274], [1.848, 5.86, 1.785], [7.643, 6.089, 7.847], [0.722, 10.529, 7.12], [8.623, 3.445, 9.718], [4.339, 3.676, 1.097], [4.759, 6.195, 3.185], [1.473, 4.767, 9.538], [1.894, 8.455, 4.019], [4.82, 8.141, 0.386], [2.604, 1.187, 4.909], [1.932, 4.388, 4.382], [9.743, 6.706, 10.222], [8.495, 5.172, 4.753], [9.963, 3.435, 1.709], [6.194, 0.56, 0.151], [2.362, 7.87, 8.384], [9.121, 0.512, 1.614], [9.779, 8.278, 2.542], [8.046, 1.497, 6.856], [4.991, 7.395, 6.046], [3.244, 2.382, 7.674], [7.528, 2.156, 3.742], [5.354, 3.931, 5.81], [9.118, 9.659, 9.206]], "La": [[5.302, 10.39, 7.723], [5.993, 9.741, 3.468], [8.764, 9.289, 5.603]], "O": [[10.618, 8.61, 10.246], [6.274, 2.399, 7.013], [9.94, 0.783, 6.17], [6.06, 7.635, 2.041], [0.523, 5.832, 0.255], [9.416, 1.871, 3.071], [8.114, 10.482, 10.825], [4.512, 4.002, 7.766], [7.006, 0.876, 2.16], [2.594, 4.457, 0.442], [2.436, 9.659, 2.439], [7.08, 4.972, 6.192], [10.724, 3.433, 10.273], [3.844, 0.821, 6.425], [5.846, 3.119, 4.123], [5.594, 9.766, 9.939], [5.648, 6.446, 7.716], [8.407, 9.64, 3.119], [10.17, 9.124, 7.433], [10.538, 9.964, 1.594], [1.753, 10.19, 5.314], [3.606, 6.906, 1.652], [4.984, 3.996, 10.127], [9.314, 2.688, 7.929], [6.709, 6.083, 3.928], [2.205, 2.793, 9.344], [8.681, 7.476, 0.965], [4.912, 10.062, 1.457], [6.431, 8.718, 5.795], [9.392, 5.332, 8.667], [7.315, 0.627, 5.064], [3.97, 8.461, 7.293], [8.642, 2.313, 0.587], [8.308, 4.133, 2.925], [10.667, 4.815, 5.291], [10.578, 0.368, 9.174], [3.375, 4.493, 2.901], [0.66, 6.669, 8.782], [7.002, 1.939, 9.611], [4.588, 1.515, 8.861], [4.14, 8.08, 4.246], [8.984, 6.679, 6.273], [10.723, 8.552, 4.337], [2.878, 8.319, 10.415], [5.552, 6.683, 10.236], [5.748, 4.928, 1.8], [3.268, 3.199, 5.575], [1.039, 2.527, 4.6], [8.683, 3.044, 5.375], [4.561, 1.702, 0.939], [3.104, 5.95, 8.939], [0.155, 1.671, 1.253], [0.717, 4.36, 2.665], [0.917, 7.725, 2.004], [1.387, 1.65, 7.039], [9.082, 6.535, 3.309], [1.962, 6.387, 3.899], [7.027, 4.416, 8.839], [8.747, 4.96, 0.449], [1.568, 7.377, 6.458], [7.827, 10.537, 7.772], [8.328, 7.741, 8.966], [2.247, 0.289, 0.354], [0.936, 4.333, 7.461], [3.697, 0.94, 3.355], [4.358, 5.619, 5.196], [2.008, 9.836, 8.4]]}}, "structure_relaxed_by_dft": {"cubic_cell_side_angstrom": 10.825, "positions_angstrom": {"Al": [[3.478, 0.287, 1.725], [5.776, 2.96, 8.794], [4.834, 5.489, 9.078]], "Hf": [[0.067, 6.191, 6.882], [7.534, 6.004, 1.922], [0.889, 1.571, 10.263], [1.395, 9.254, 0.628], [10.659, 2.857, 6.257], [1.839, 5.856, 1.776], [7.628, 6.088, 7.842], [0.725, 10.518, 7.107], [8.623, 3.443, 9.707], [4.33, 3.671, 1.105], [4.758, 6.178, 3.184], [1.47, 4.759, 9.524], [1.89, 8.445, 4.018], [4.826, 8.125, 0.38], [2.61, 1.183, 4.911], [1.95, 4.396, 4.389], [9.722, 6.699, 10.211], [8.497, 5.175, 4.746], [9.96, 3.446, 1.713], [6.184, 0.557, 0.142], [2.351, 7.861, 8.4], [9.118, 0.518, 1.616], [9.774, 8.281, 2.533], [8.039, 1.51, 6.857], [4.952, 7.402, 6.039], [3.25, 2.368, 7.668], [7.515, 2.167, 3.733], [5.36, 3.942, 5.821], [9.115, 9.651, 9.202]], "La": [[5.316, 10.381, 7.713], [5.965, 9.755, 3.469], [8.758, 9.3, 5.595]], "O": [[10.612, 8.588, 10.232], [6.248, 2.388, 7.012], [9.931, 0.773, 6.173], [6.054, 7.621, 2.045], [0.522, 5.837, 0.247], [9.403, 1.892, 3.066], [8.111, 10.486, 10.815], [4.504, 3.995, 7.772], [6.994, 0.902, 2.148], [2.589, 4.449, 0.438], [2.426, 9.657, 2.428], [7.103, 4.941, 6.192], [10.719, 3.436, 10.269], [3.836, 0.792, 6.432], [5.843, 3.144, 4.121], [5.61, 9.743, 9.927], [5.629, 6.404, 7.674], [8.405, 9.654, 3.114], [10.172, 9.101, 7.429], [10.529, 9.954, 1.561], [1.753, 10.18, 5.308], [3.606, 6.894, 1.652], [4.981, 3.984, 10.13], [9.322, 2.691, 7.918], [6.689, 6.068, 3.94], [2.195, 2.788, 9.323], [8.673, 7.475, 0.966], [4.902, 10.043, 1.436], [6.404, 8.715, 5.789], [9.376, 5.325, 8.657], [7.298, 0.637, 5.068], [3.978, 8.447, 7.343], [8.65, 2.313, 0.579], [8.301, 4.14, 2.924], [10.646, 4.821, 5.279], [10.563, 0.368, 9.175], [3.37, 4.481, 2.895], [0.654, 6.66, 8.763], [7.011, 1.934, 9.595], [4.589, 1.504, 8.882], [4.114, 8.095, 4.25], [8.967, 6.687, 6.269], [10.707, 8.549, 4.335], [2.886, 8.296, 10.409], [5.568, 6.673, 10.204], [5.745, 4.929, 1.79], [3.286, 3.177, 5.577], [1.058, 2.53, 4.597], [8.68, 3.03, 5.368], [4.547, 1.696, 0.962], [3.1, 5.94, 8.933], [0.158, 1.68, 1.258], [0.721, 4.359, 2.67], [0.917, 7.726, 2.008], [1.394, 1.644, 7.018], [9.052, 6.553, 3.31], [1.962, 6.381, 3.893], [7.014, 4.405, 8.83], [8.74, 4.96, 0.448], [1.591, 7.374, 6.439], [7.835, 10.528, 7.765], [8.32, 7.735, 8.958], [2.244, 0.296, 0.353], [0.942, 4.34, 7.431], [3.733, 0.885, 3.377], [4.331, 5.611, 5.19], [1.982, 9.827, 8.427]]}}, "run_times": ["melt and quench on the learned potential PET-MAD-S 1.6 (with VASP's single points, to correct its pressure), 6 runs (97 to 102 atoms): 6,976 to 9,475 s each on 4 vCPUs (AMD EPYC).", "r²SCAN+rVV10 relaxation in VASP, 6 runs (97 to 102 atoms): 514 to 1,126 s each on 16 vCPUs (AMD EPYC).", "r²SCAN response to a field in VASP, 4 runs (97 to 102 atoms): 1,814 to 3,745 s each on 16 vCPUs (AMD EPYC).", "r²SCAN+rVV10 force constants in VASP, 4 runs (97 to 102 atoms): 679 to 1,769 s each on 16 vCPUs (AMD EPYC).", "r²SCAN+rVV10 elastic constants in VASP, 6 runs (97 to 102 atoms): 1,556 to 3,986 s each on 16 vCPUs (AMD EPYC).", "HSE06 levels in VASP, 4 runs (97 to 102 atoms): 255 to 459 s each on 16 vCPUs (AMD EPYC).", "r²SCAN optical spectrum in VASP, 4 runs (97 to 102 atoms): 718 to 1,107 s each on 16 vCPUs (AMD EPYC)."]}